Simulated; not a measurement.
{"formula": "VRuRhGa", "space_group": "P4mm", "property": "Bader charges", "method": {"name": "r²SCAN, with Bader's analysis of the density", "program": "our DFT code", "known_error": "In our tests on over 100 crystals, our DFT code's and VASP's mean charges of an element differed by 0.01 e in the median, and by about 0.3 e at most, in perchlorates, where our DFT code's match a calculation with all the electrons."}, "notes": ["A Bader charge is not an oxidation state: in a salt it's usually smaller, and in an alloy it also counts how the atoms share the space.", "Our own script averages the atoms' charges, and gives any maximum of the density on a bond between two like atoms of a non-metal or metalloid to those atoms.", "Electrons between the atoms, as in an electride, count as an atom's unless the density has a maximum there.", "The remaining notes are on the crystal's structure and ground state.", "r²SCAN can give a metal moments that are too large, or that the real one lacks, and can choose the wrong order."], "caution": "The crystal's structure or ground state is in some doubt; see the notes after the results.", "structure": {"cell": {"a": 3.013, "c": 5.955}, "sites": [["V", "1a", 0, 0, 0], ["Ru", "1b", 0.5, 0.5, 0.2386], ["Rh", "1b", 0.5, 0.5, 0.7385], ["Ga", "1a", 0, 0, 0.4924]], "relaxed_in": "r²SCAN", "starting_structure": "a calculated one from the Alexandria database"}, "values": {"mean_charges_e": {"V": 1.19, "Ru": -0.83, "Rh": -0.88, "Ga": 0.52}, "mean_basin_volumes_Å3": {"V": 9.3, "Ru": 16.8, "Rh": 16.9, "Ga": 11.1}}, "ground_state": {"method": "r²SCAN", "program": "our DFT code", "energy_above_hull_meV_per_atom": 72, "magnetic_order": "ferromagnetic", "kind_of_order_is_decided_in_this_method": false}, "notes_on_the_results": {"notes": ["The remaining notes are on the crystal's structure and ground state.", "The magnetic order is undecided, since the lowest states are too close to rank with confidence."]}, "run_times": {"this_property": ["Our DFT code, r²SCAN single point with Bader charges (4 atoms, 4,096 k-points, spin-polarised): 69 s on 4 vCPUs (AMD EPYC)."]}}